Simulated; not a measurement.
{"formula": "W2Co", "space_group": "I4/mcm", "property": "Bader charges", "method": {"name": "r²SCAN, with Bader's analysis of the density", "program": "our DFT code", "known_error": "In our tests on over 100 crystals, our DFT code's and VASP's mean charges of an element differed by 0.01 e in the median, and by about 0.3 e at most, in perchlorates, where our DFT code's match a calculation with all the electrons."}, "notes": ["A Bader charge is not an oxidation state: in a salt it's usually smaller, and in an alloy it also counts how the atoms share the space.", "Our own script averages the atoms' charges, and gives any maximum of the density on a bond between two like atoms of a non-metal or metalloid to those atoms.", "Electrons between the atoms, as in an electride, count as an atom's unless the density has a maximum there.", "The values leave out spin–orbit coupling.", "The remaining notes are on the crystal's structure and ground state.", "r²SCAN puts the magnetic metals Cr, Fe and Co too low in energy beside many of their compounds, so one that has been made can seem unstable, most of all where that element is among its competing phases."], "caution": "The crystal's structure or ground state is in some doubt; see the notes after the results.", "structure": {"cell": {"a": 5.937, "c": 4.753}, "sites": [["W", "8h", 0.1599, 0.6599, 0], ["Co", "4a", 0, 0, 0.25]], "relaxed_in": "r²SCAN", "starting_structure": "a calculated one from the Open Quantum Materials Database"}, "values": {"mean_charges_e": {"W": 0.4, "Co": -0.81}, "mean_basin_volumes_Å3": {"W": 15.2, "Co": 11.5}}, "ground_state": {"method": "r²SCAN", "program": "our DFT code", "energy_above_hull_meV_per_atom": 113, "magnetic_order": "antiferromagnetic", "kind_of_order_is_decided_in_this_method": false}, "notes_on_the_results": {"notes": ["The remaining notes are on the crystal's structure and ground state.", "The magnetic order is undecided, since the lowest states are too close to rank with confidence. DFT often gives a metal weak moments that the real one lacks, so this one's may not be real."]}, "run_times": {"this_property": ["Our DFT code, r²SCAN single point with Bader charges (12 atoms, 648 k-points, spin-polarised): 63 s on 16 vCPUs (AMD EPYC)."]}}